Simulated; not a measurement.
{"formula": "V2Ni3Rh3", "space_group": "Pmmm", "property": "optical response and colour of a metal", "method": {"name": "r²SCAN", "program": "dft", "known_error": "In our tests on 21 metals, its reflectance near 633 nm missed the measured one by 4 percentage points in the median, but by 19 to 28 in copper, TiN and AuAl₂, and in an earlier test by 38 in VN."}, "notes": ["The spectrum is that of independent particles, without local fields or spin–orbit coupling. The free electrons' damping isn't calculated, but taken as 0.1 eV. The transitions between bands are smeared by 0.1 eV, and their lifetimes, which would smooth peaks and dips, are left out.", "A reflectance is a flat surface's at normal incidence, and the colour is that of its mirror reflection in daylight. They and ε are means over polarisations. The film is free-standing and has that mean ε, and the sunlight is AM1.5G. The sphere is far smaller than the wavelength, and a value for a range is a mean over photon energy.", "These are the figures of the magnetic order that is given, and can change much with that order. The plasma energy and colour can be far off if the moments are false.", "The lowest plasmon is taken as the first energy at which ε₁ rises through zero with an ε₂ under 2, or under 5 if that zero is sharp. The strongest peak of energy loss can lie far higher. Over 8 eV ε₁ often grazes zero, so the plasmon can be many eV wide, and another zero could have counted. Its energy hasn't been tested against measurement."], "caution": "The crystal's structure or ground state is in some doubt; see the notes after the results.", "values": {"unscreened_plasma_energy_of_free_electrons_eV": 3.41, "least_unscreened_plasma_energy_over_polarisations_eV": 2.93, "polarisation_of_plasmon_and_onset": "along b", "lowest_plasmon_eV": 23.8, "interband_onset_eV": null, "reflectance_percent": {"450 nm": 70, "550 nm": 70, "633 nm": 70, "650 nm": 70}, "permittivity_at_633_nm": {"ε1": -9.0, "ε2": 50}, "interband_ε2": {"0.5 eV": 60, "0.75 eV": 58, "1 eV": 66, "1.25 eV": 68, "1.5 eV": 69, "2 eV": 48, "3 eV": 24, "5 eV": 6.7}, "plasmonic_quality_−ε1/ε2_at_633_nm": 0.18, "colour_CIELAB": {"L*": 87, "a*": 0, "b*": 0, "C*": 0}, "sunlight_absorbed_by_an_opaque_piece_percent": 30, "daylight_through_a_10_nm_film_percent": 8, "width_of_hyperbolic_range_eV": 0.0, "absorption_of_a_small_sphere_in_water_um2_per_um3": {"400 to 700 nm": 6.9, "700 to 1350 nm": 2.0}, "mean_interband_ε2_from_800_to_2500_nm": 64}, "structure": {"cell": {"a": 3.688, "b": 3.758, "c": 7.096}, "sites": [["V", "2q", 0, 0, 0.2477], ["Ni", "1e", 0, 0.5, 0], ["Ni", "2t", 0.5, 0.5, 0.2462], ["Rh", "1b", 0.5, 0, 0], ["Rh", "1d", 0.5, 0, 0.5], ["Rh", "1g", 0, 0.5, 0.5]], "relaxed_in": "r²SCAN", "starting_structure": "a calculated one from the Alexandria database"}, "ground_state": {"method": "r²SCAN", "program": "dft", "energy_above_hull_meV_per_atom": 19, "magnetic_order": "ferrimagnetic"}, "notes_on_the_results": {"notes": ["The free electrons' plasma energy is 3.41 eV (3.5 along a, 3.8 along b and 2.9 along c). The plasmon is given for light polarised along b, where the crystal conducts best. That polarisation's ε₁ first rises through zero at 0.55 eV, but with an ε₂ of 68 that is too damped to count as a plasmon. The lowest zero that is sharp, or has little loss, is the plasmon at 23.80 eV.", "Up to 8 eV, the mean ε₂ of the transitions between bands has a local peak of 70 at 1.4 eV. For light polarised along b, the ε₂ of the transitions between bands is already over 1 at 0.3 eV, the lowest energy that is looked at, so no onset is given. A clear window, in which it stays under 1 just above the plasmon, is looked for only where the plasmon lies under 5 eV.", "The absorption of a small sphere of it in water has no strong, clear peak between 0.5 and 5 eV, but rises to 67 μm² per μm³ by 5 eV. The sphere's plasmon needs ε₁ near −3.5 and a small ε₂.", "From 1.54 eV to 1.66 eV, ε₁ is negative for one polarisation and positive for another, and that is the widest of several such stretches. But to count as hyperbolic it has to be larger in size than ε₂ in both, and no such range is 0.05 eV wide. Within that stretch it comes nearest at 1.61 eV, where ε is 2.3 + 64i along a, −1.7 + 68i along b and −2.2 + 62i along c.", "The remaining notes are on the crystal's structure and ground state.", "DFT often gives a metal weak moments that the real one lacks, so this one's may not be real."]}, "run_times": {"this_property": ["r²SCAN single point with independent-particle optics (8 atoms, 900 k-points, 450-point k-mesh for the optics, 139 bands, k·p interpolation between the k-points, spin-polarised): 73 s on 16 vCPUs (AMD EPYC)."]}}